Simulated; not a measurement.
{"formula": "Sr2YAlTe5", "space_group": "Cmc2_1", "property": "infrared spectrum", "method": {"name": "r²SCAN+rVV10, from the harmonic vibrations at Γ and the Born charges, with the response to a field in r²SCAN", "program": "dft", "known_error": "In our tests of r²SCAN on 200 measured infrared and Raman lines of 41 crystals, half of the frequencies were within 1.6% and nine in ten within 7%, soft ones worst, but no intensity was compared with a measurement."}, "notes": ["By symmetry, the optical modes are 9A2, seen in Raman spectra alone; and 17A1 + 8B1 + 17B2, seen in both Raman and infrared spectra.", "Only a few kinds of bond are examined in naming a mode's motion, so it may also stretch others.", "The lines are at their harmonic, transverse frequencies. Stability away from Γ wasn't calculated. Intensities are areas, averaged over directions and for a mole of the formula as it's written. A relative one has the largest as 100, and is null where symmetry forbids the line. Brackets give the direction of the field that is absorbed. Only the main shares of the kinetic energy are given.", "The values leave out spin–orbit coupling.", "The remaining notes are on the crystal's structure and ground state.", "The gap in r²SCAN+rVV10 is typically 20 to 30% too narrow, by our tests.", "With spin–orbit coupling a gap in r²SCAN+rVV10 is usually too narrow, so it needn't be nearer the real one than the gap without."], "structure": {"cell": {"a": 4.361, "b": 19.802, "c": 13.788}, "sites": [["Sr", "4a", 0, 0.1196, 0], ["Sr", "4a", 0, 0.1237, 0.3566], ["Y", "4a", 0, 0.2044, 0.6563], ["Al", "4a", 0, 0.4393, 0.255], ["Te", "4a", 0, 0.0429, 0.6451], ["Te", "4a", 0, 0.2945, 0.0046], ["Te", "4a", 0, 0.3124, 0.3172], ["Te", "4a", 0, 0.3554, 0.6767], ["Te", "4a", 0, 0.5014, 0.4177]], "relaxed_in": "r²SCAN+rVV10", "starting_structure": "a calculated one from the Alexandria database"}, "values": {"infrared_active_lines": 42, "strongest_line_cm-1": 137, "its_intensity_km_per_mol": 403, "total_intensity_km_per_mol": 2062, "highest_polar_longitudinal_frequency_cm-1": 363, "lines": [{"frequency_cm-1": 27, "symmetry": "A1 (∥ c)", "relative_intensity": 2, "raman_active": true, "kinetic_energy": "Te 69%, Sr 20%"}, {"frequency_cm-1": 38, "symmetry": "A1 (∥ c)", "relative_intensity": 0, "raman_active": true, "kinetic_energy": "Te 66%, Sr 23%"}, {"frequency_cm-1": 42, "symmetry": "B2 (∥ b)", "relative_intensity": 0, "raman_active": true, "kinetic_energy": "Te 48%, Sr 41%"}, {"frequency_cm-1": 44, "symmetry": "A2", "relative_intensity": null, "raman_active": true, "kinetic_energy": "Te 71%, Y 24%"}, {"frequency_cm-1": 50, "symmetry": "B2 (∥ b)", "relative_intensity": 7, "raman_active": true, "kinetic_energy": "Te 68%, Sr 24%"}, {"frequency_cm-1": 54, "symmetry": "B1 (∥ a)", "relative_intensity": 0, "raman_active": true, "kinetic_energy": "Te 73%"}, {"frequency_cm-1": 54, "symmetry": "A1 (∥ c)", "relative_intensity": 6, "raman_active": true, "kinetic_energy": "Te 68%, Sr 27%"}, {"frequency_cm-1": 55, "symmetry": "A2", "relative_intensity": null, "raman_active": true, "kinetic_energy": "Te 75%, Sr 21%"}, {"frequency_cm-1": 56, "symmetry": "A2", "relative_intensity": null, "raman_active": true, "kinetic_energy": "Te 58%, Sr 42%"}, {"frequency_cm-1": 61, "symmetry": "A1 (∥ c)", "relative_intensity": 1, "raman_active": true, "kinetic_energy": "Te 80%"}, {"frequency_cm-1": 61, "symmetry": "B1 (∥ a)", "relative_intensity": 0, "raman_active": true, "kinetic_energy": "Te 80%"}, {"frequency_cm-1": 63, "symmetry": "B2 (∥ b)", "relative_intensity": 0, "raman_active": true, "kinetic_energy": "Te 71%, Sr 17%"}, {"frequency_cm-1": 67, "symmetry": "B2 (∥ b)", "relative_intensity": 2, "raman_active": true, "kinetic_energy": "Te 71%, Sr 22%"}, {"frequency_cm-1": 70, "symmetry": "A2", "relative_intensity": null, "raman_active": true, "kinetic_energy": "Te 80%"}, {"frequency_cm-1": 75, "symmetry": "B2 (∥ b)", "relative_intensity": 0, "raman_active": true, "kinetic_energy": "Te 71%"}, {"frequency_cm-1": 78, "symmetry": "A1 (∥ c)", "relative_intensity": 1, "raman_active": true, "kinetic_energy": "Te 53%, Sr 33%"}, {"frequency_cm-1": 79, "symmetry": "B2 (∥ b)", "relative_intensity": 2, "raman_active": true, "kinetic_energy": "Te 80%, Sr 17%"}, {"frequency_cm-1": 80, "symmetry": "B1 (∥ a)", "relative_intensity": 0, "raman_active": true, "kinetic_energy": "Te 84%"}, {"frequency_cm-1": 87, "symmetry": "A2", "relative_intensity": null, "raman_active": true, "kinetic_energy": "Te 89%"}, {"frequency_cm-1": 88, "symmetry": "A1 (∥ c)", "relative_intensity": 0, "raman_active": true, "kinetic_energy": "Sr 57%, Te 39%"}, {"frequency_cm-1": 88, "symmetry": "B1 (∥ a)", "relative_intensity": 0, "raman_active": true, "kinetic_energy": "Te 59%, Sr 40%"}, {"frequency_cm-1": 92, "symmetry": "B2 (∥ b)", "relative_intensity": 1, "raman_active": true, "kinetic_energy": "Sr 63%, Te 37%"}, {"frequency_cm-1": 94, "symmetry": "A1 (∥ c)", "relative_intensity": 3, "raman_active": true, "kinetic_energy": "Te 71%, Sr 26%"}, {"frequency_cm-1": 98, "symmetry": "A1 (∥ c)", "relative_intensity": 0, "raman_active": true, "kinetic_energy": "Te 81%, Sr 17%"}, {"frequency_cm-1": 99, "symmetry": "B2 (∥ b)", "relative_intensity": 0, "raman_active": true, "kinetic_energy": "Te 82%"}, {"frequency_cm-1": 100, "symmetry": "B1 (∥ a)", "relative_intensity": 6, "raman_active": true, "kinetic_energy": "Te 47%, Sr 47%"}, {"frequency_cm-1": 107, "symmetry": "A2", "relative_intensity": null, "raman_active": true, "kinetic_energy": "Sr 60%, Te 38%"}, {"frequency_cm-1": 109, "symmetry": "B2 (∥ b)", "relative_intensity": 3, "raman_active": true, "kinetic_energy": "Te 63%, Sr 35%"}, {"frequency_cm-1": 111, "symmetry": "A1 (∥ c)", "relative_intensity": 0, "raman_active": true, "kinetic_energy": "Sr 60%, Te 38%"}, {"frequency_cm-1": 114, "symmetry": "B2 (∥ b)", "relative_intensity": 45, "raman_active": true, "kinetic_energy": "Te 65%, Sr 32%"}, {"frequency_cm-1": 115, "symmetry": "A2", "relative_intensity": null, "raman_active": true, "kinetic_energy": "Sr 58%, Te 35%"}, {"frequency_cm-1": 116, "symmetry": "A1 (∥ c)", "relative_intensity": 2, "raman_active": true, "kinetic_energy": "Te 64%, Sr 35%"}, {"frequency_cm-1": 117, "symmetry": "B1 (∥ a)", "relative_intensity": 22, "raman_active": true, "kinetic_energy": "Sr 58%, Te 36%"}, {"frequency_cm-1": 122, "symmetry": "A1 (∥ c)", "relative_intensity": 53, "raman_active": true, "kinetic_energy": "Te 51%, Sr 47%"}, {"frequency_cm-1": 127, "symmetry": "A1 (∥ c)", "relative_intensity": 4, "raman_active": true, "kinetic_energy": "Te 82%, Sr 18%"}, {"frequency_cm-1": 128, "symmetry": "B2 (∥ b)", "relative_intensity": 4, "raman_active": true, "kinetic_energy": "Sr 48%, Te 48%"}, {"frequency_cm-1": 132, "symmetry": "B2 (∥ b)", "relative_intensity": 0, "raman_active": true, "kinetic_energy": "Te 89%"}, {"frequency_cm-1": 137, "symmetry": "B1 (∥ a)", "relative_intensity": 100, "raman_active": true, "kinetic_energy": "Y 58%, Te 37%"}, {"frequency_cm-1": 137, "symmetry": "A2", "relative_intensity": null, "raman_active": true, "kinetic_energy": "Y 58%, Te 38%"}, {"frequency_cm-1": 138, "symmetry": "A1 (∥ c)", "relative_intensity": 0, "raman_active": true, "kinetic_energy": "Te 97%"}, {"frequency_cm-1": 140, "symmetry": "B2 (∥ b)", "relative_intensity": 8, "raman_active": true, "kinetic_energy": "Te 61%, Sr 36%"}, {"frequency_cm-1": 158, "symmetry": "B2 (∥ b)", "relative_intensity": 33, "raman_active": true, "kinetic_energy": "Y 66%, Te 27%"}, {"frequency_cm-1": 159, "symmetry": "A1 (∥ c)", "relative_intensity": 0, "raman_active": true, "kinetic_energy": "Y 69%, Te 25%"}, {"frequency_cm-1": 169, "symmetry": "A1 (∥ c)", "relative_intensity": 29, "raman_active": true, "kinetic_energy": "Y 74%, Te 23%"}, {"frequency_cm-1": 180, "symmetry": "B2 (∥ b)", "relative_intensity": 3, "raman_active": true, "kinetic_energy": "Y 68%, Te 26%"}, {"frequency_cm-1": 254, "symmetry": "A2", "relative_intensity": null, "raman_active": true, "kinetic_energy": "Al 84%, Te 16%", "motion": "stretches Al–Te"}, {"frequency_cm-1": 257, "symmetry": "B1 (∥ a)", "relative_intensity": 73, "raman_active": true, "kinetic_energy": "Al 85%, Te 15%", "motion": "stretches Al–Te"}, {"frequency_cm-1": 284, "symmetry": "B2 (∥ b)", "relative_intensity": 48, "raman_active": true, "kinetic_energy": "Al 83%", "motion": "stretches Al–Te"}, {"frequency_cm-1": 285, "symmetry": "A1 (∥ c)", "relative_intensity": 0, "raman_active": true, "kinetic_energy": "Al 85%", "motion": "stretches Al–Te"}, {"frequency_cm-1": 356, "symmetry": "A1 (∥ c)", "relative_intensity": 44, "raman_active": true, "kinetic_energy": "Al 89%", "motion": "stretches Al–Te"}, {"frequency_cm-1": 363, "symmetry": "B2 (∥ b)", "relative_intensity": 4, "raman_active": true, "kinetic_energy": "Al 89%", "motion": "stretches Al–Te"}]}, "ground_state": {"method": "r²SCAN+rVV10", "program": "dft", "energy_above_hull_meV_per_atom": 9, "magnetic_order": "none"}, "notes_on_the_results": {"notes": ["The Born charges, as means over directions and each element's atoms, are 2.67 for Sr, 3.49 for Y, 2.29 for Al and −2.22 for Te. A line's dipole needn't follow from the mean Born charges, since their principal values run from 2.66 to 4.24 for Y, from 1.82 to 2.62 for Al and from −3.20 to −1.26 for Te."]}, "run_times": {"this_property": ["r²SCAN+rVV10 finite-difference Γ-point phonons with their ground state (18 atoms, 24 k-points): 5.8 min on 16 vCPUs (Intel Xeon).", "r²SCAN DFPT permittivity and Born charges with their ground state (18 atoms, 24 k-points, 162-point k-mesh for the density and further k-points of its own for the field's response): 5.2 min on 16 vCPUs (Intel Xeon).", "Together these used 2.9 vCPU-hours."]}}